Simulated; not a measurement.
{"formula": "Ag3SeF8", "space_group": "C222", "property": "surface energy and work function", "of": {"face": "(0 0 1)", "terminations": ["AgF2, with Ag at 1.65 Å beneath it as cut", "Ag, with 2 F at 0.40 Å beneath it as cut"]}, "method": {"name": "r²SCAN on a slab", "program": "dft", "known_error": "In our r²SCAN tests on four faces of Fe and Ni, work functions were 0.25 to 1.0 eV too low, and Fe's mean surface energy matched measurement; other magnets' are untested."}, "notes": ["The slab was started in the crystal's magnetic order, and no other was tried at the face.", "The surface stress is rough: in our test on one face of a metal, it went from 0.8 to 1.9 N/m with the mesh and the thickness.", "The cut breaks 13.1 Ag–F (2.24 to 2.45 Å) bonds per nm², for the two new faces together.", "The slab's two sides differ, so its energy and stress are their means, and any pair of numbers is in the order of the terminations.", "The slab is bare and stoichiometric. A learned potential (PET-OMat) chose its cut and starting positions, from which r²SCAN relaxed it, with its middle held. A reconstruction may have been missed, and no other thickness was tried.", "The remaining notes are on the crystal's structure and ground state.", "Without a U, r²SCAN can turn an insulating oxide or halide with moments into a metal.", "r²SCAN can give a metal moments that are too large, or that the real one lacks, and can choose the wrong order."], "caution": "Some of these results are doubtful; see the notes after them.", "values": {"mean_surface_energy_J_per_m2": null, "work_function_eV": [6.37, 6.38], "mean_tensile_surface_stress_averaged_over_directions_N_per_m": -0.4, "outer_atoms_move_out_from_slab_middle_A": [{"Ag": 0.04, "F": -0.2}, {"Ag": -0.12}]}, "structure": {"cell": {"a": 5.577, "b": 10.938, "c": 6.91}, "sites": [["Ag", "2a", 0, 0, 0], ["Ag", "4k", 0.25, 0.25, 0.7607], ["Se", "2d", 0, 0, 0.5], ["F", "4g", 0, 0.1954, 0], ["F", "4h", 0, 0.1817, 0.5], ["F", "8l", 0.2373, 0.0118, 0.7028]], "relaxed_in": "r²SCAN", "starting_structure": "a calculated one from the Alexandria database", "slab": {"atoms": 24, "thickness_A": 13.8, "surface_cell": {"a": 5.58, "b": 6.14, "gamma": 63.0}}}, "ground_state": {"method": "r²SCAN", "program": "dft", "energy_above_hull_meV_per_atom": 112, "magnetic_order": "antiferromagnetic", "kind_of_order_is_decided_in_this_method": false}, "notes_on_the_results": {"notes": ["Relaxed in a learned potential, the crystal would itself distort in this face's cell. That may have lowered the surface energy by up to 0.05 J/m², so it isn't given as a value. The slab's free planes may have distorted too, so its other values are less sure.", "The atoms of so soft a crystal can stay where the learned potential left them, with forces under the limit, so the outer atoms' moves are unsure.", "Another cut of this face, which the learned potential puts about as low or lower, wasn't calculated to the end or failed a check.", "The remaining notes are on the crystal's structure and ground state.", "The magnetic order is undecided, since the lowest states are too close to rank with confidence.", "The ground state's Fermi level lies about 0.2 eV below a gap of about 2.8 eV, with 2 holes between them for every 24 atoms."]}, "run_times": {"this_property": ["The learned potential PET-OMat, first guess at the structure, which DFT may not use (24 atoms): 15 s on 4 vCPUs (AMD EPYC).", "The learned potential PET-OMat, screening and relaxations of candidate slabs, 4 runs: from 3.5 min (at most 96 atoms, 1 face) to 12 min (at most 96 atoms, 12 faces) on 16 vCPUs, summing to 26 min.", "r²SCAN relaxation in a fixed cell, 7 runs (spin-polarised, cell with vacuum): from 2.4 min (24 atoms, 42 k-points, 7 steps) to 49 min (72 atoms, 18 k-points, 19 steps) on 16 vCPUs (Intel Xeon), summing to 2.8 h.", "r²SCAN single point, 11 runs (spin-polarised): from 1.7 min (48 atoms, 250 k-points) to 15 min (72 atoms, 36 k-points, cell with vacuum) on 16 vCPUs, summing to 58 min.", "Together these used 67 vCPU-hours.", "These runs were for 6 cuts of its faces together."]}}